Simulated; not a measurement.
{"guest": "Ni", "face": "Mo₃Si(110)", "about": "Ni in place of Si, from the face inwards. That bears on whether it gathers at the face of a growing film of Mo3Si, or is buried in it. The face was cut from the crystal with a = 4.89 Å, with Si outermost.", "method": "Plane-wave PAW DFT in VASP 6.6.1, with its usual datasets at 450 eV. rev-vdW-DF2 made the structures, from the proposals of the learned potential PET-MAD. RPBE, BEEF-vdW and r²SCAN+rVV10 are single points on those, with all lengths scaled to each one's own lattice. The face is an ideal one, in a small cell with no other defect, and energies are electronic unless they say otherwise. The slab is Mo36Si16, 10.1 Å thick with its lowest 16 atoms held, in a cell of 0.68 nm² by 23.9 Å. Its k-mesh is 3×3 for structures and 4×4 shifted for energies, which are extrapolated from a Gaussian smearing of 0.2 eV, and have a dipole correction. The slab's runs have no spin, and each state was tested for a magnet from one start in rev-vdW-DF2. Against rev-vdW-DF2's, lengths are +0.8% in RPBE, +0.4% in BEEF-vdW, -0.2% in r²SCAN+rVV10. The guest is counted from ferromagnetic solid Ni, and the atom that it replaces from solid Si, which needn't be in equilibrium with this compound.", "search": "One Si atom was replaced in each of 2 of its planes. At each site, PET-MAD relaxed 32 starts up to 1.5 Å off the site, and DFT the lowest one or two that stayed within 2.4 Å of it and left the other atoms on theirs. Any structure in which whole planes of the film had slid was set aside, even if lower, since these values are for the unfaulted film. The guest may be lower between the atoms, on top of the face, or where a neighbour has filled the site, none of which is sought here, and nor is any barrier.", "known_errors": ["Our check against measurements, mostly quoted ones, had only lone atoms in pure metals, with no halogen and only two on a lattice site. It added the interstitials' zero-point energies. For the deepest H's energy against the enthalpy of solution in the bulk, in 14 cases (H), rev-vdW-DF2 was off by a mean 0.11 eV (24% of their mean size), and by 21% in the changes between them, which met our mark. The first figure is 42% in RPBE, 52% in BEEF-vdW and 23% in r²SCAN+rVV10. For the face's state against the deepest, beside the enthalpy of segregation, in 15 cases (C, S, Si and H), rev-vdW-DF2 was off by a mean 0.29 eV (23% of their mean size), and by 56% in the changes between them, which missed our mark. The first figure is 25% in RPBE, 25% in BEEF-vdW and 30% in r²SCAN+rVV10. Those on a lattice site were off by 0.70 eV (50%) and 0.75 eV (79%), against measurements that we had marked beforehand as weak.", "In random samples, the differences between a case's states and tops moved by a mean 0.01 eV (1% of their mean size) and at most 0.10 eV, in 174 cases, with two more k-points each way in rev-vdW-DF2. Lone atoms' formation energies then moved by a mean 0.01 eV (1% of their mean size) and at most 0.14 eV, in 171 cases. The Bader charges' grid wasn't tested.", "Our DFT code, a second code with its own datasets, differed on the energies between states and tops by a mean 0.02 eV (1% of their mean size) and at most 0.14 eV, in 122 cases, and in r²SCAN+rVV10 by a mean 0.02 eV (1% of their mean size) and at most 0.15 eV, in 122 cases. It didn't repeat the formation energies.", "On lattice sites, a larger slab moved those differences in rev-vdW-DF2 by a mean 0.11 eV (13% of their mean size) and at most 0.53 eV, in 18 cases, and the formation energies by a mean 0.09 eV (5% of their mean size) and at most 0.59 eV, in 20 cases.", "Between the atoms, a larger slab moved those differences in rev-vdW-DF2 by a mean 0.08 eV (4% of their mean size) and at most 0.37 eV, in 9 cases, and the formation energies by a mean 0.05 eV (4% of their mean size) and at most 0.20 eV, in 9 cases.", "With three times the starts, on the same potential, 1 of 119 states and 1 of 15 tops were new or over 0.05 eV lower."], "sites": [{"site_under_the_outermost_atoms_Å": 0.0, "the_guest_lies": "in the site", "formation_energy_eV": {"rev-vdW-DF2": 1.86, "RPBE": 1.77, "BEEF-vdW": 1.76, "r²SCAN+rVV10": 2.19, "range": "0.43 eV, 23% of their mean size", "signs": "agree"}, "energy_over_that_at_3.2_Å_eV": {"rev-vdW-DF2": 0.84, "RPBE": 0.72, "BEEF-vdW": 0.64, "r²SCAN+rVV10": 0.95, "range": "0.31 eV, 39% of their mean size", "signs": "agree"}, "in_rev-vdW-DF2": {"move_off_the_site_Å": 0.04, "height_over_the_clean_face's_outermost_atoms_Å": 0.01, "nearest_neighbours_Å": {"Mo": [2.47, 2.62, 2.62, 2.68, 2.68, 2.79]}, "bader_charge_e": -0.42, "largest_move_of_a_film_atom_Å": 0.1, "it_and_its_neighbours_Å": "Ni 0.00 0.00 0.01; Mo 0.72 -0.51 -2.29; Mo 2.02 1.55 -0.62; Mo -0.78 -2.42 -0.62; Mo -0.74 2.04 -1.56; Mo -2.17 0.02 -1.56; Mo 2.21 -1.57 -0.62"}}, {"site_under_the_outermost_atoms_Å": 3.2, "the_guest_lies": "in the site", "formation_energy_eV": {"rev-vdW-DF2": 1.02, "RPBE": 1.06, "BEEF-vdW": 1.12, "r²SCAN+rVV10": 1.24, "range": "0.22 eV, 20% of their mean size", "signs": "agree"}, "in_rev-vdW-DF2": {"move_off_the_site_Å": 0.01, "height_over_the_clean_face's_outermost_atoms_Å": -3.23, "nearest_neighbours_Å": {"Mo": [2.63, 2.69, 2.69, 2.72, 2.72, 2.73, 2.73, 2.73, 2.74, 2.74, 2.75, 2.75]}, "bader_charge_e": -0.49, "largest_move_of_a_film_atom_Å": 0.06, "it_and_its_neighbours_Å": "Ni 0.00 0.00 -3.23; Mo -2.04 1.44 -2.40; Mo 2.10 0.02 -1.54; Mo 0.68 -1.98 -1.54; Mo -0.71 -2.48 -4.10; Mo 2.10 1.50 -4.10; Mo 0.70 -0.50 -5.81; Mo 2.11 -1.49 -4.10; Mo -0.61 0.43 -0.60; Mo 0.60 2.54 -2.38; Mo -2.19 -1.41 -2.38; Mo -2.13 0.00 -4.97; Mo -0.71 2.01 -4.97"}}], "run_times": ["rev-vdW-DF2 single points on a crystal at several volumes in VASP, 3 runs (1 to 8 atoms): 356 to 710 s each on 16 vCPUs (AMD EPYC).", "RPBE single points on a crystal at several volumes in VASP, 3 runs (1 to 8 atoms): 23 to 120 s each on 16 vCPUs (AMD EPYC).", "BEEF-vdW single points on a crystal at several volumes in VASP, 3 runs (1 to 8 atoms): 380 to 517 s each on 16 vCPUs (AMD EPYC, Intel Xeon).", "r²SCAN+rVV10 single points on a crystal at several volumes in VASP, 3 runs (1 to 8 atoms): 106 to 455 s each on 16 vCPUs (AMD EPYC).", "a search with the learned potential PET-MAD, 3 runs (52 atoms): 41 to 42 s each on 16 vCPUs (AMD EPYC).", "rev-vdW-DF2 relaxation of a slab in VASP, with the learned potential PET-MAD choosing the steps, 4 runs (52 atoms): 652 to 1,188 s each on 16 vCPUs (AMD EPYC, Intel Xeon).", "rev-vdW-DF2 single point on a slab in VASP, with Bader's charges by critic2, 3 runs (52 atoms): 709 to 965 s each on 16 vCPUs (AMD EPYC).", "RPBE, BEEF-vdW and r²SCAN+rVV10 single points on a slab in VASP, 3 runs (52 atoms): 2,018 to 2,688 s each on 16 vCPUs (AMD EPYC, Intel Xeon).", "rev-vdW-DF2 test for spin in VASP, 3 runs (52 atoms): 1,137 to 1,803 s each on 16 vCPUs (AMD EPYC)."]}